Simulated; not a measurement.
{"formula": "Mg2CoPt9", "space_group": "P4/mmm", "property": "magnetic ground state among collinear orders", "method": {"name": "r²SCAN", "program": "dft", "known_error": "On metals of V to Ni other than oxides and halides in our tests, it told rightly whether a magnet has a net moment or is an antiferromagnet in 82 of 96, made strong magnets' net moments 14% too large on average, and gave moments to 13 of 22 that have no magnetic order. Its competing phases and elements may have used any of our builds. Put on one zero, their energies agreed within 0.13 meV per atom in nine of ten, but about one magnetic run in fifty ended in another state."}, "notes": ["The moments are spins alone, and a site's is that within a sphere whose radius is about 0.4 of its atom's shortest bond.", "The values with spin–orbit coupling rest on a further run, with no atom moved and the spins started along c. All the others leave it out.", "Plain r²SCAN's moments in the antiferromagnetic metals that we tested were about right where the measured ones are large, but 1 to 2 μB too high where those are about 2 μB or less. Plain r²SCAN also gives moments, small or large, to many metals that have no magnetic order."], "caution": "Some of these results are doubtful; see the notes after them.", "structure": {"cell": {"a": 3.901, "c": 11.759}, "sites": [["Mg", "2g", 0, 0, 0.3324], ["Co", "1a", 0, 0, 0], ["Pt", "1c", 0.5, 0.5, 0], ["Pt", "2e", 0, 0.5, 0.5], ["Pt", "2h", 0.5, 0.5, 0.3316], ["Pt", "4i", 0, 0.5, 0.162]], "relaxed_in": "r²SCAN", "starting_structure": "a calculated one from the Alexandria database"}, "values": {"magnetic_order": "antiferromagnetic", "kind_of_order_is_decided_in_this_method": true, "net_moment_μB_per_formula_unit": 0.0, "site_moments_μB": {"Co": [2.34, -2.34]}, "with_spin_orbit": {"sizes_of_spin_moments_μB": {"Co": 2.32}}, "without_it_on_the_same_k_points": {"sizes_of_spin_moments_μB": {"Co": 2.34}}, "list_of_orders": [{"order": "the ground state's order (spins opposed in all of the Co–Co pairs at 3.90 Å and all at 11.76 Å)", "energy_meV_per_magnetic_atom": -25}, {"order": "spins opposed in all of the Co–Co pairs at 3.90 Å and none at 11.76 Å", "energy_meV_per_magnetic_atom": -9.5}, {"order": "parallel spins", "energy_meV_per_magnetic_atom": 0}, {"order": "spins opposed in half of the Co–Co pairs at 3.90 Å and all at 11.76 Å", "energy_meV_per_magnetic_atom": 0.0}]}, "ground_state": {"method": "r²SCAN", "program": "dft", "energy_above_hull_meV_per_atom": 0}, "notes_on_the_results": {"notes": ["By their coarse meshes of k-points, the list's energies can be several meV off.", "Spins are opposed in all of the Co–Co pairs at 3.90 Å and in none at 5.52 Å. The spins form alternating (111) layers, 2.7 Å apart.", "This is the lowest state found from seven collinear starts. The list's distances and energies, per Co, are from rougher runs with fewer k-points, on the structure relaxed from parallel spins. With the full k-points, and relaxed only where that promised a gain, this state lies 34 meV per Co below parallel spins. Relaxing this order promised next to no gain, so its structure is the one to which the parallel start relaxed. The list leaves out further states, from +3.1 up."]}}